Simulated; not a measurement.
{"step": "HCN* → CN* + H*", "face": "ZrSi₂(021)", "about": "Part of a network of reactions for the thermal atomic layer deposition of ZrSi2 on itself. The slab was cut from the crystal at rev-vdW-DF2's lattice (a = 3.698, b = 14.789, c = 3.674 Å), and is 8.9 Å thick, with its lowest 56% of atoms held and Si outermost. In rev-vdW-DF2 it had the lowest surface energy, by only 2.8%, of 36 endings of 9 low-index faces that aren't polar, each in its smallest cell, at chemical potentials midway between those of the film's equilibria with its two neighbouring solids. In rev-vdW-DF2's tests of this slab with Cl, CO and an adatom, a finer k-mesh than the energies' moved an energy of adsorption by up to 0.02 eV (1.3%), a wider cell (where the site was the same) by 0.03 eV (2.3%), and more held layers by 0.10 eV (7.1%), where the percentages are of those energies' mean size. By rev-vdW-DF2's static energies this ending would take up more Si even at the film's Si-poor limit, so a lone fragment here binds to a face that would probably be partly covered.", "method": "Plane-wave PAW DFT in our DFT code. rev-vdW-DF2 made the structures and vibrations, from starts that learned potentials proposed, and r²SCAN+rVV10, optB88-vdW and RPBE are single points on those structures. optB88-vdW is close kin to rev-vdW-DF2, so their agreement shows little, and RPBE has no dispersion, so it binds large fragments too weakly. A star marks what is adsorbed. Each fragment is alone in its cell on a clean face, where a film that grows is crowded and rough. Energies are electronic, with no zero-point energy unless they say so. The slab is Zr18Si36, with its lowest 30 atoms held, in a cell of 0.92 nm² by 25 Å, with a dipole correction. Its k-mesh is 2×2 shifted for structures and 3×3 for energies, which are extrapolated from a Gaussian smearing of 0.2 eV. Each energy had a search for lower electronic states. rev-vdW-DF2's also tested for a magnet, and the other methods have spin only where it found one. Wavenumbers are with the slab held still, so by the reduced mass the stretch of a bond to one of its atoms is too low, by up to about half where that atom is much the lighter. Reactants and products are each at their lowest found, and apart, from runs that aren't among those timed here. Free molecules and solids were relaxed in rev-vdW-DF2 too, in cells and meshes of their own, and each method has one cutoff for them and the slab. Atoms count as bonded within 1.22 times the sum of their covalent radii plus 0.1 Å, and hollows of different stacking aren't told apart.", "search": "The learned potential PET-MAD began 18 scans and 40 guesses with the bonds half made, and refined the lowest, which it also tried at 24 other places. Another learned potential climbed from 32 copies of the lowest tops. DFT tried 4 of the lowest paths, and a lower one may exist. Moves between sites and conformers are taken to be faster than the step. One calculator jumped between all these structures, which is the likely cause of any warning on its trajectory's energy.", "known_errors": ["Against 15 barriers of small molecules on Ru, Rh, Ir and NiAl, derived from measurements (three are those of functionals that match molecular beams, one of them RPBE), the mean absolute error was 0.41 eV (46% of the mean size) in rev-vdW-DF2, 0.50 (55%) in r²SCAN+rVV10, 0.35 (39%) in optB88-vdW and 0.16 (18%) in RPBE. On average rev-vdW-DF2 put the 7 from the gas 0.56 eV (77%) too low, the 5 splittings on the surface 0.29 eV (31%) too low and the 3 recombinations 0.28 eV (22%) too high. In rev-vdW-DF2, 29 differences between them of over 0.2 eV (0.87 on average) were 58% off, and 86% had the right sign. So rev-vdW-DF2 missed our pass mark (0.2 eV and 25%, with differences under 50% off and 85% right in sign). RPBE met it. Trends between faces are barely tested. No measured case had a halogen, a precursor or a large ligand, or was on Mo or a silicide.", "A random 162 steps were searched again on PET-MAD alone, about three times as hard and from another seed. In rev-vdW-DF2 its top was over 0.1 eV lower (about 14% of a typical barrier) in 24, and that much higher in 11. Only 10 of the lower ones were converged saddles that lead to the products, and those were at most 0.5 eV lower.", "As a test of the program alone, VASP made r²SCAN+rVV10 single points on the same structures for 1099 steps of smaller fragments without spin. Its barriers differed from our DFT code's by a mean 0.004 eV (0.6% of their mean size), and by at most 0.03."], "outcome": "The top is a saddle that was converged on DFT's forces, with a negative curvature along its mode. DFT relaxations from its two sides gave the structures before and after it. Those could stop at 0.05 eV/Å, so either may be a shelf and no true minimum.", "top_above_the_reactants_eV": {"rev-vdW-DF2": 1.26, "r²SCAN+rVV10": 1.32, "optB88-vdW": 1.29, "RPBE": 1.26, "range": "0.06 eV, 5% of their mean size (0.06 eV without RPBE)"}, "top_above_the_free_molecule_eV": {"rev-vdW-DF2": -0.56, "r²SCAN+rVV10": -0.61, "optB88-vdW": -0.51, "RPBE": 0.31, "range": "0.92 eV, 185% of their mean size (0.10 eV without RPBE)", "signs": "differ, but only by RPBE's"}, "reaction_energy_eV": {"rev-vdW-DF2": -0.09, "r²SCAN+rVV10": -0.19, "optB88-vdW": -0.09, "RPBE": -0.32, "range": "0.23 eV, 133% of their mean size (0.10 eV without RPBE)", "signs": "agree"}, "rates": {"about": "By transition-state theory, at kT/h over the highest in free energy of the top and the two sides, with no tunnelling, diffusion or count of equivalent paths. Where two fragments meet, a constant is per site, and is to be multiplied by both coverages. The adsorbate's atoms vibrate harmonically on a rigid slab, with imaginary modes and those under 50 cm⁻¹ raised to that, which understates the entropy of what is loosely bound.", "°C": [200, 300, 400], "forward": {"rev-vdW-DF2_zero_point_change_to_the_top_eV": -0.17, "rev-vdW-DF2_prefactor_over_the_top_at_300_°C_per_s": "1.5e+13", "log10_rate_constant_per_s": {"rev-vdW-DF2": [1.5, 3.6, 5.1], "r²SCAN+rVV10": [0.8, 3.1, 4.6], "optB88-vdW": [1.2, 3.4, 4.9], "RPBE": [1.5, 3.6, 5.1], "range": [0.7, 0.5, 0.5], "range_without_RPBE": [0.7, 0.5, 0.5]}}, "backward": {"rev-vdW-DF2_zero_point_change_to_the_top_eV": -0.06, "rev-vdW-DF2_prefactor_over_the_top_at_300_°C_per_s": "2.8e+12", "log10_rate_constant_per_s": {"rev-vdW-DF2": [-1.3, 1.1, 2.8], "r²SCAN+rVV10": [-3.0, -0.3, 1.6], "optB88-vdW": [-1.6, 0.8, 2.6], "RPBE": [-3.8, -1.0, 1.1], "range": [2.5, 2.1, 1.7], "range_without_RPBE": [1.7, 1.4, 1.2]}}, "from_the_gas": {"about": "Of an ideal gas that is trapped at every collision, and then either leaves or takes this step, on 15 sites a nm².", "collisions_per_site_and_s_at_10_Pa": [16000.0, 14000.0, 13000.0], "log10_chance_per_collision": {"rev-vdW-DF2": [0.0, 0.0, 0.0], "r²SCAN+rVV10": [0.0, 0.0, 0.0], "optB88-vdW": [0.0, 0.0, -0.1], "RPBE": [-6.2, -5.7, -5.4], "range": [6.2, 5.7, 5.4], "range_without_RPBE": [0.0, 0.0, 0.1]}}}, "in_rev-vdW-DF2": {"apart": {"HCN*": "C to 1 Si and 1 Zr; N to 1 Si and 2 Zr", "CN*": "C to 1 Si and 1 Zr; N to 1 Zr", "H*": "H to 1 Si and 1 Zr"}, "along_the_path": {"before": {"eV_against_the_top_on_the_structures_mesh": -0.54, "parting_C1–H2_Å": 1.14, "bonded": "C to 1 Si and 2 Zr; H to 1 Zr; N to 1 Si and 2 Zr"}, "top": {"eV_against_the_top_on_the_structures_mesh": 0.0, "parting_C1–H2_Å": 1.64, "bonded": "C to 1 Si and 2 Zr; H to 1 Zr; N to 1 Si and 2 Zr"}, "after": {"eV_against_the_top_on_the_structures_mesh": -0.42, "parting_C1–H2_Å": 2.59, "bonded": "C to 1 Si and 2 Zr; H to 1 Si and 1 Zr; N to 1 Si and 2 Zr"}}, "at_the_top": {"bonds_to_the_slab_Å": {"C1–Si(s)": [1.89], "C1–Zr(s)": [2.39, 2.55], "H2–Zr(s)": [2.01], "N3–Si(s)": [1.72], "N3–Zr(s)": [2.38, 2.5]}, "own_bonds_Å": {"C1–N3": 1.3}, "bader_charge_e": -2.27, "bader_charges_e": {"C1": -0.34, "H2": -0.2, "N3": -1.73}, "work_function_eV": {"clean": 4.95, "with_it": 4.67}, "d_band_centre_of_the_bonded_atoms_when_clean_eV": 1.29, "largest_move_of_a_slab_atom_Å": 1.25, "wavenumbers_cm-1": "1100i 234 281 337 441 601 786 1277 1370", "structure_Å": "C1 0.00 0.00 0.13; H2 -1.25 -1.07 0.20; N3 1.16 -0.54 0.38; Zr(s) -0.14 -1.96 -1.23; Zr(s) 1.88 1.06 -1.23; Si(s) -0.57 1.80 0.15; Si(s) 2.53 -1.55 0.13"}}, "notes": ["No barrier was sought between the gas and its adsorbed state."], "notes_on_the_results": {"doubts": ["The top moves an atom of the slab by 1.25 Å, so it doesn't simply lie on the face as that was cut."]}, "run_times": ["a search for a fragment's poses with the learned potential PET-MAD (57 atoms): 157 s on 16 vCPUs (Intel Xeon).", "a search for a step's saddles with the learned potential PET-MAD (57 atoms): 543 s on 16 vCPUs (AMD EPYC).", "rev-vdW-DF2 search for a saddle and its ends in our DFT code, with the learned potential PET-MAD choosing the steps, 2 runs (57 atoms): 254 to 450 s each on 16 vCPUs (AMD EPYC, Intel Xeon).", "rev-vdW-DF2 relaxation of a slab in our DFT code (54 atoms): 18 s on 16 vCPUs (AMD EPYC).", "rev-vdW-DF2 single point on a slab in our DFT code, with a search for lower electronic states, 3 runs (54 to 57 atoms): 11 to 243 s each on 16 vCPUs (AMD EPYC, Intel Xeon).", "r²SCAN+rVV10 single point on a slab in our DFT code, with a search for lower electronic states, 2 runs (54 to 57 atoms): 105 to 114 s each on 16 vCPUs (Intel Xeon).", "optB88-vdW single point on a slab in our DFT code, with a search for lower electronic states, 2 runs (54 to 57 atoms): 44 to 50 s each on 16 vCPUs (AMD EPYC, Intel Xeon).", "RPBE single point on a slab in our DFT code, with a search for lower electronic states, 2 runs (54 to 57 atoms): 16 to 18 s each on 16 vCPUs (AMD EPYC).", "searches for saddles and their ends with a learned potential, and not DFT (57 atoms): 19 s on one shared H100.", "rev-vdW-DF2 force constants of an adsorbate by finite differences in our DFT code (57 atoms): 399 s on 16 vCPUs (Intel Xeon)."]}